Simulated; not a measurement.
{"formula": "HfPd6Pt5", "space_group": "Immm", "property": "relaxed structure and formation energy", "method": {"name": "r²SCAN", "program": "dft", "known_error": "On alloys and other crystals with few anions or none in our tests, it missed measured formation enthalpies by 0.05 eV per atom and volumes by 1.5% on average. Its competing phases and elements may have used any of our builds. Put on one zero, their energies agreed within 0.13 meV per atom in nine of ten, but about one magnetic run in fifty ended in another state."}, "notes": ["A learned potential took the relaxation's first steps, and DFT finished it. No distortion of lower symmetry was looked for, except any that an order of spins or orbitals brings, so the crystal may be unstable against one.", "The values with spin–orbit coupling rest on a further run, with no atom moved. All the others leave it out.", "The hull is built from a list of measured and predicted phases of these elements, in the same method. Most of those were relaxed by a learned potential and then loosely by DFT, which in a few left the potential's cell as it was.", "In our tests the cohesive energies of 22 transition metals missed by 0.4 eV per atom on average, and a compound carries its elements' errors in proportion.", "The states at the Fermi level are averaged over about 0.1 eV.", "A label such as Pd1 counts that element's sites, in the structure's order.", "The formation energy is relative to hcp Hf, fcc Pd (ferromagnetic in r²SCAN, unlike the real metal; the moments lower that metal by about 10 meV per Pd atom) and fcc Pt.", "Our list of phases has no other structure of this formula, so none was compared."], "structure": {"cell": {"a": 3.929, "b": 7.946, "c": 11.828}, "sites": [["Hf", "2a", 0, 0, 0], ["Pd", "4h", 0, 0.2544, 0.5], ["Pd", "8l", 0, 0.2478, 0.1674], ["Pt", "2d", 0.5, 0, 0.5], ["Pt", "4i", 0, 0, 0.3389], ["Pt", "4j", 0.5, 0, 0.1661]], "relaxed_in": "r²SCAN", "before_relaxation": {"source": "a calculated one from the Alexandria database", "space_group": "Immm", "cell": {"a": 3.97, "b": 8.003, "c": 11.912}, "sites": [["Hf", "2a", 0, 0, 0], ["Pd", "4h", 0, 0.2544, 0.5], ["Pd", "8l", 0, 0.2477, 0.1673], ["Pt", "2d", 0.5, 0, 0.5], ["Pt", "4i", 0, 0, 0.3384], ["Pt", "4j", 0.5, 0, 0.1658]]}}, "values": {"formation_energy_eV_per_atom": -0.365, "energy_above_hull_meV_per_atom": 38, "cohesive_energy_eV_per_atom": 5.31, "band_gap_eV": 0.0, "states_at_fermi_level_per_eV_per_atom": 1.1, "unenhanced_sommerfeld_coefficient_mJ_per_K2_per_mol_of_atoms": 2.58, "density_g_per_cm3": 16.12, "volume_Å3_per_atom": 15.39, "magnetic_order": "none", "formation_energy_with_spin_orbit_eV_per_atom": -0.362, "band_gap_with_spin_orbit_eV": 0.0, "states_at_fermi_level_with_spin_orbit_per_eV_per_atom": 1.08, "dimensions_of_bonding": 3, "is_polar": false, "nearest_neighbours_Å": {"Pt–Pt": 2.74, "Hf–Pd": 2.77, "Pd–Pd": 2.77, "Pd–Pt": 2.77}, "neighbours": {"Hf": "8 Pd (4 at 2.77 and 4 at 2.79 Å) and 4 Pt at 2.78 Å [cuboctahedron]", "Pd1": "2 Hf at 2.77 Å, 6 Pt (2 at 2.77, 2 at 2.78 and 2 at 2.82 Å) and 4 Pd at 2.79 Å [cuboctahedron]", "Pd2": "4 Pd (2 at 2.77 and 2 at 2.79 Å), 7 Pt at 2.78 to 2.83 Å and 1 Hf at 2.79 Å [cuboctahedron]", "Pt1": "4 Pt at 2.74 Å and 8 Pd at 2.82 Å [cuboctahedron]", "Pt2": "4 Pt (2 at 2.74 and 2 at 2.84 Å) and 8 Pd (2 at 2.78, 4 at 2.81 and 2 at 2.83 Å) [cuboctahedron]", "Pt3": "8 Pd (2 at 2.77, 4 at 2.78 and 2 at 2.81 Å), 2 Hf at 2.78 Å and 2 Pt at 2.84 Å [cuboctahedron]"}, "shortest_distances_of_other_pairs_Å": {"Hf–Hf": 3.93}, "lowest_mixture_of_other_formulas": [{"formula": "HfPd4Pt3", "space_group": "Immm", "share_of_atoms": 0.444, "formation_energy_eV_per_atom": -0.582, "structure_is_by_analogy": true}, {"formula": "Pd3Pt", "space_group": "Cmmm", "share_of_atoms": 0.333, "formation_energy_eV_per_atom": -0.026, "structure_is_by_analogy": true}, {"formula": "HfPdPt6", "space_group": "P4/mmm", "share_of_atoms": 0.222, "formation_energy_eV_per_atom": -0.613, "structure_is_from": "Alexandria"}], "energy_above_that_mixture_meV_per_atom": 38}, "notes_on_the_results": {"notes": ["No lower state came from starting with parallel or opposed spins."]}, "run_times": {"relaxation_and_ground_state": ["The learned potential PET-MAD, first guess at the structure, which DFT may not use (12 atoms): 11 s on 4 vCPUs (AMD EPYC).", "r²SCAN single point, 18 runs (12 atoms): from 26 s (189 k-points, light settings) to 85 s (189 k-points, spin-polarised, light settings) on 4 vCPUs (Intel Xeon), summing to 15 min.", "r²SCAN single point, 5 runs: from 12 s (12 atoms, 540 k-points) to 92 s (24 atoms, 150 k-points, spin-polarised, light settings) on 16 vCPUs, summing to 4.7 min.", "r²SCAN relaxation, 2 runs (12 atoms): 24 s (288 k-points, 5 steps) and 24 s (540 k-points, 4 steps) on 16 vCPUs (Intel Xeon).", "r²SCAN single point with band energies (12 atoms, 288 k-points, bands at 192 k-points): 22 s on 16 vCPUs (Intel Xeon).", "r²SCAN single point with density of states (12 atoms, 128 k-points, 1,024-point k-mesh for the density of states): 18 s on 16 vCPUs (Intel Xeon).", "r²SCAN+SOC single point with density of states (12 atoms, 128 k-points, 1,024-point k-mesh for the density of states): 70 s on 16 vCPUs (Intel Xeon).", "Together these used 2.9 vCPU-hours."]}}